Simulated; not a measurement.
{"formula": "Nb2Au", "space_group": "I4/mmm", "property": "orbital make-up of the electronic states", "method": {"name": "r²SCAN, with Löwdin's projections of the states", "program": "our DFT code", "known_error": "In our tests on 61 crystals, our DFT code and VASP agreed within 0.05 eV on a centre and 1 point on a share nine times in ten, but another choice of orbitals often changes a share by 10 to 60% of itself, and typically moves a centre by 0.1 eV, or by 0.3 for an early metal's d and 0.7 for a metal's p."}, "notes": ["Our DFT code projects the states on free atoms' orbitals, made orthogonal by Löwdin's method, and our own script averages over energy, so counts and shares are approximate.", "A shell's centre is the mean energy of the middle 80% of its filled states, over all its element's atoms, and its marks are the means around their 10% and 90% points. Its count includes its share of the bonds, so a formally empty shell has one too.", "Energies are from the Fermi level, and states are counted down to −12 eV, or −17 for Nb 4d. A shell may have gaps between its marks, so its centre is a mean and needn't be a level. Weight in a distant band can pull a mark far out, and the centre too.", "Densities of states are of both spins, and are converged to about 5%, except beside narrow peaks and in dips. Those at the Fermi level are averaged over about 0.1 eV, so beside a steep edge they take in its tail.", "The rest of the states lies in shells that aren't named, such as most elements' outer s, or in no orbital, as between the atoms. Most metals' empty p shells aren't projected on, so their neighbours' counts and shares take in part of that weight.", "These states are calculated without spin–orbit coupling, which would split Au 5d."], "structure": {"cell": {"a": 2.806, "c": 13.444}, "sites": [["Nb", "4e", 0, 0, 0.3356], ["Au", "2a", 0, 0, 0]], "relaxed_in": "r²SCAN", "starting_structure": "a calculated one from the Alexandria database"}, "values": {"filled_shells": {"Nb 4d": {"electrons_per_atom": 4.3, "centre_eV": -1.93, "lower_mark_eV": -4.7, "upper_mark_eV": -0.5}, "Au 5d": {"electrons_per_atom": 9.5, "centre_eV": -5.34, "lower_mark_eV": -6.7, "upper_mark_eV": -3.2}}, "states_at_the_fermi_level_per_eV_per_atom": 0.57, "mean_states_per_eV_per_atom_in_ranges_from_the_fermi_level": {"−1.5 to 0 eV": 0.92, "−0.3 to 0 eV": 0.69, "0 to 0.3 eV": 0.51, "0 to 1.5 eV": 0.63}, "shares_at_the_fermi_level_percent": {"Nb 4d": 72, "Au 5d": 7, "the rest": 21}, "states_at_the_fermi_level_per_eV_per_atom_of_its_element": {"Nb 4d": 0.62, "Au 5d": 0.12}}, "ground_state": {"method": "r²SCAN", "program": "our DFT code", "energy_above_hull_meV_per_atom": 22, "magnetic_order": "none"}, "notes_on_the_results": {"notes": ["Within 1.5 eV of the Fermi level the density of states, per eV and atom and averaged over about 0.1 eV, is highest (1.31) at −1.35 eV. It stays above half of that from −2.93 to −0.12 eV, which reaches beyond those 1.5 eV. Within 1.5 eV of the Fermi level it is lowest (0.49) at +0.20 eV.", "The remaining notes are on the crystal's structure and ground state.", "Another structure of this formula, one from Alexandria in space group Fmmm, lies 13 meV per atom below the crystal."]}, "run_times": {"this_property": ["Our DFT code, r²SCAN single point with density of states (3 atoms, 13×13×13 k-mesh, 24×24×24 k-mesh for the density of states): 53 s on 4 vCPUs (Intel Xeon)."]}}